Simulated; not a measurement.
{"formula": "InSe3", "space_group": "P1", "property": "point defect", "of": {"defect": "interstitial H"}, "method": {"name": "r²SCAN+rVV10 supercell at one k-point, searched from several starting structures in PBEsol, corrected for its size, and set against HSE06's band edges", "program": "VASP 6.6.1, with our DFT code for the band edges and the permittivity, and pydefect 0.10.1 for the correction", "known_error": "Hydrogen's levels were 0.07 eV from measured ones on average in eight semiconductors; formation energies were 0.5 eV off for Schottky and Frenkel pairs, nearly all in halides, and a like calculation of neutral oxygen vacancies was 0.8 eV off."}, "notes": ["Charges from +1 to −1 were calculated, in a supercell of 48 atoms whose images lie 10.9 Å apart. There, at one mean-value k-point, away from Γ, VASP relaxed twelve defect structures with PBEsol, and then, with r²SCAN+rVV10, the best at each charge that the defect held. A relaxation stops, often at its first step in the second functional, once it is predicted to gain under 4 meV more in the first or 8 meV in the second, and that gain is counted. One that runs out of steps may have up to 50 meV left. The size correction (after Kumagai and Oba) uses a static permittivity of 8.7 to 19.7 by axis.", "H₂ is taken as no richer than at 1000 K and 1 bar, and all else is at 0 K.", "Only its likeliest places were calculated, so a lower one may have been missed. Only the nearest neighbours are listed, so longer bonds may be left out."], "caution": "Some of these results are doubtful; see the notes after them.", "structure": {"cell": {"a": 4.102, "b": 7.622, "c": 8.078, "alpha": 67.22, "beta": 84, "gamma": 81}, "sites": [["In", "1a", 0, 0, 0], ["In", "1a", 0.4339, 0.4613, 0.7293], ["Se", "1a", 0.2597, 0.8247, 0.5396], ["Se", "1a", 0.4144, 0.5359, 0.2465], ["Se", "1a", 0.4706, 0.2672, 0.5252], ["Se", "1a", 0.5559, 0.9015, 0.8641], ["Se", "1a", 0.9059, 0.3609, 0.9621], ["Se", "1a", 0.9793, 0.7258, 0.347]], "relaxed_in": "r²SCAN+rVV10", "starting_structure": "a calculated one from the Alexandria database"}, "values": {"host_band_gap_eV": 1.4, "stable_charges": [1, -1], "further_charges_may_be_stable": true, "transition_levels": [{"charges": "+1/-1", "above_valence_band_eV": 1.09, "below_conduction_band_eV": 0.31}], "formation_energy_with_fermi_level_at_valence_band_top_eV": {"+1": 0.23, "-1": 2.41}, "formation_energy_with_fermi_level_in_mid_gap_eV": 0.93, "growth_for_these_energies": {"favours_the_defect": "most", "chemical_potentials_from_elements_at_0_K_eV": {"H": -0.71}, "in_equilibrium_with": ["H₂ gas at 1000 K and 1 bar"]}}, "ground_state": {"method": "r²SCAN+rVV10", "program": "our DFT code", "energy_above_hull_meV_per_atom": 85, "magnetic_order": "none"}, "notes_on_the_results": {"notes": ["Aligned by the mean electrostatic potential, HSE06's valence-band top lies 0.29 eV below r²SCAN+rVV10's, and its conduction-band bottom 0.21 eV above r²SCAN+rVV10's, whose gap is 0.90 eV with the supercell's settings. Unless it is said below, a deep level stays put while those edges move, so its depth changes by that edge's shift.", "The level (+1/−1) takes more than one electron at once, but there the charge 0 lies 0.07 eV higher with its electron self-trapped (and its self-interaction taken out), so near that a negative U isn't shown.", "At a charge of +1, it has 1 Se at 1.54 Å. At a charge of −1, it has 2 In at 1.91 to 2.19 Å.", "The following capture's numbers are only for information, and aren't settled, since one of its two states is never stable. At a charge of 0 the defect can capture a hole from the valence-band top, which frees 1.17 eV. The atoms then move, by 5.9 amu^½ Å in mass-weighted distance, and give 0.62 eV to phonons, so the emission peaks at 0.55 eV. Of that relaxation, 0.05 eV is the correction for the cell's size, mostly for the ions' polarisation beyond it. The motion and its forces are only those within the cell. By the forces that set off that motion, the phonons' mean energy is 22 meV, and so the Huang–Rhys factor is 28. That makes the band 0.27 eV wide at half its height in the cold, and 0.43 eV at 300 K. The two states' parabolas cross 0.12 eV up, which is the classical barrier to capture without light. Any error in HSE06's gap passes into these energies. This capture is at the level (+1/0), 1.17 eV above the valence-band top and 0.24 eV below the conduction-band bottom. That isn't among the levels above, since the state at a charge of 0 misses being stable by 0.07 eV where it comes nearest. In that state the electron traps itself. It is shared by two Se that were already bonded, and hold 32% and 31% of its orbital. Their bond lengthens from 2.41 to 2.91 Å.", "With the Fermi level at the valence-band top, the formation energy is 1.40 eV at a charge of 0. By these runs that charge is never stable.", "The remaining notes are on the crystal's structure and ground state.", "Another structure of this formula, one from Alexandria in space group P1 too but with its atoms arranged differently, lies 22 meV per atom below the crystal.", "At its size, the gap in r²SCAN+rVV10 is typically 20 to 40% too narrow, by our tests, and can be under half the real one."]}, "run_times": {"this_property": ["Our DFT code, r²SCAN single point (8 atoms, 48 k-points): 16 s on 4 vCPUs (AMD EPYC).", "Our DFT code, r²SCAN single point (8 atoms, 180 k-points): 14 s on 16 vCPUs (AMD EPYC).", "Our DFT code, r²SCAN single point with band energies (8 atoms, 96 k-points, bands at 298 k-points): 22 s on 16 vCPUs (AMD EPYC).", "Our DFT code, r²SCAN single point with band energies (8 atoms, 96 k-points, bands at 22 k-points): 32 s on 4 vCPUs (AMD EPYC).", "Our DFT code, HSE06 single point with band energies (8 atoms, 72 k-points, bands at 5 k-points): 6.3 min on 16 vCPUs (Intel Xeon).", "Our DFT code, r²SCAN single point with band energies (8 atoms, 96 k-points, bands at 4 k-points): 28 s on 4 vCPUs (Intel Xeon).", "Our DFT code, r²SCAN DFPT Γ-point phonons, permittivity and Born charges with their ground state (8 atoms, 96 k-points, further k-points of its own for the field's response): 4.1 min on 16 vCPUs (Intel Xeon).", "pydefect, finite-size charge corrections, 21 runs: 2 to 4 s each on 4 vCPUs, summing to 50 s.", "Its runs, timed or not, include those on the perfect crystal, and any on an element, but not those behind its hull of competing phases."]}}